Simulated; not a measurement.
{"material": "amorphous SiO₂/largely crystalline HfO₂ with an oxide layer of 50% Na and 50% Nb", "family": "dipole layers between amorphous silica and largely crystalline hafnia", "design": {"dopant": "Na", "codopant": "Nb", "share": 50}, "added_cations_1e14_per_cm2": {"Na": 3.63, "Nb": 3.63}, "method": "Learned potentials made this structure. NEP89 quenched the two films, and PET-MAD relaxed them, and then, with every mass set to 25 u, melted the middle of the stack at 5000 K, held it at 3200 K for 4.5 ps, cooled it to 1400 K in 9 ps and then to 100 K, and relaxed it. r²SCAN at 500 eV (PAW, Γ point, dipole correction) then relaxed it for up to 12 steps, towards 0.12 eV/Å. Atoms tagged 0 stayed where the potentials put them, and those tagged 2 moved as one body. The undoped stacks' and crystalline oxides' values were calculated beforehand in the DFT code, with the same PAW files. A threshold shift is the vacuum step of a blank, which is the same stack with a layer of HfO₂, less this stack's.", "check_against_measurements": "This method missed its check: for six elements, differences between mean shifts were 0.32 V off, where 0.25 was allowed and predicting no change gives 0.44. That supports a large change's direction, and not its size. The other quantities are unchecked. No measured shift was compared for Na. No measured shift was compared for Nb.", "limits": "There is no silicon channel, gate metal or fixed charge, and the layer was put at the interface by hand. The potentials have no explicit long-range electrostatics. PET-MAD's energies favour large dipoles more than r²SCAN's do, so it probably exaggerates differences between layers. The slab's free faces can set its gap. The melt's height is fixed by an assumed volume for each oxide, which the added thickness mostly repeats.", "note": "This is one small glass. Its step scatters from glass to glass by 0.6 to 1.2 V, depending on the layer, so only the mean of many is a prediction. A state's shares are as the DFT code divides it among the atoms, and another division would give other shares.", "zero_of_the_shifts": "The blank only adds HfO₂ to HfO₂, which should shift nothing, yet its vacuum step lies 0.26 ± 0.05 V from that of the stack with no layer, for an unknown cause. So the zero of these shifts is unsure by about that much, and those from the blank were mostly more negative than the measured ones.", "threshold_shift_of_all_cells_V": {"mean": -1.181, "standard_error": 0.086, "cells": 126, "mean_from_the_stack_with_no_layer": -0.92}, "r2SCAN": {"vacuum_step_hafnia_less_silica_eV": 1.016, "slab_gap_eV": 3.266, "highest_filled_state_shares": {"O": 0.95, "Si": 0.0, "Hf": 0.05, "Nb": 0.0, "Na": 0.0}, "lowest_empty_state_shares": {"O": 0.61, "Si": 0.18, "Hf": 0.01, "Nb": 0.18, "Na": 0.02}, "threshold_shift_V": -2.94, "largest_force_left_eV_per_angstrom": 0.113, "dopants": {"Na": {"effective_coordination_number": 3.81, "oxygen_bond_angstrom": 2.308, "share_of_its_oxygens_on_Si": 0.25, "share_of_its_oxygens_on_Hf": 0.69}, "Nb": {"effective_coordination_number": 5.2, "oxygen_bond_angstrom": 1.968, "share_of_its_oxygens_on_Si": 0.1, "share_of_its_oxygens_on_Hf": 0.8}}, "Si_O_Si_bridges": 47, "oxygens_on_one_Si": 2, "O_O_bonds": 0}, "structure_from_the_learned_potentials": {"cell_angstrom": [10.5, 10.5, 29.0], "elements": "O O O O O Si O Si O O O O Si O Si O Si O Si O O O O Si O Si Si Si O Si O O O Si O Si Si O Si Si O O Si O O Si O Si O O O O O O O Si Si O O O O Si O O O O O O Si O O Si O O O O Hf O Hf Hf Hf Hf O O O O O O O Hf O O O O O O Hf O Hf Hf O O O O O O Hf O O O O Hf O Hf O O O Hf O Hf O O O O Hf O O O O O Hf Hf Hf O O Hf Hf O O Hf O Hf Hf Hf Nb O Nb Na O O Na O O O O Na O O O Nb Na O Nb O", "tags": "11101000101010011001111111101001000111111101001000110011101000000100001011211122222121222121112122121111212211212121222222112212221211111211211211111111111111111111", "positions_angstrom": [[3.852, 2.08, 10.016], [2.691, 7.744, 9.957], [3.466, 6.193, 11.898], [7.817, 4.798, 8.018], [10.367, 3.942, 12.154], [1.522, 1.25, 6.267], [5.402, 3.393, 7.761], [4.64, 0.647, 6.398], [6.18, 10.352, 12.986], [2.52, 8.545, 5.447], [4.158, 4.769, 9.789], [1.077, 5.396, 6.748], [4.317, 0.643, 9.397], [9.558, 6.74, 7.979], [8.636, 4.002, 6.862], [9.586, 0.899, 9.471], [3.157, 7.738, 11.513], [3.071, 0.876, 6.153], [10.462, 2.067, 8.62], [7.184, 8.104, 12.045], [1.97, 8.373, 12.402], [7.654, 6.79, 9.822], [3.98, 0.983, 12.382], [9.804, 5.319, 11.544], [0.16, 1.222, 11.834], [0.398, 8.122, 12.107], [7.554, 9.478, 12.844], [1.106, 8.886, 6.164], [8.41, 5.811, 12.225], [4.436, 5.568, 5.766], [0.708, 10.421, 5.704], [0.663, 2.883, 9.845], [4.964, 9.688, 5.764], [10.241, 6.297, 6.56], [1.336, 2.779, 5.661], [4.977, 10.234, 11.952], [4.525, 5.109, 11.316], [8.424, 10.423, 11.832], [3.663, 2.391, 11.6], [9.75, 0.175, 10.946], [0.298, 6.589, 11.603], [9.513, 4.994, 9.991], [2.011, 4.146, 6.294], [10.48, 9.208, 10.942], [1.316, 8.785, 7.791], [4.153, 4.334, 8.246], [2.171, 2.776, 12.022], [5.995, 3.208, 6.236], [0.04, 7.7, 5.782], [4.352, 5.691, 7.386], [7.942, 9.122, 14.338], [10.166, 8.339, 13.499], [7.597, 3.036, 6.131], [9.241, 5.176, 5.892], [2.981, 10.224, 9.37], [0.669, 2.724, 11.45], [7.282, 6.656, 11.389], [9.753, 3.099, 7.602], [5.947, 5.797, 11.536], [5.626, 4.54, 5.372], [3.855, 8.33, 7.686], [4.02, 8.399, 6.056], [4.667, 7.1, 5.32], [5.421, 1.825, 5.632], [1.115, 1.322, 7.812], [5.422, 0.06, 10.43], [2.792, 3.655, 7.647], [5.012, 0.698, 7.982], [2.661, 8.774, 8.708], [3.067, 4.83, 5.252], [4.563, 3.656, 12.081], [8.626, 5.834, 8.947], [3.667, 0.124, 17.954], [8.803, 8.307, 16.694], [2.232, 2.048, 23.747], [0.894, 0.076, 17.871], [5.44, 7.25, 17.704], [7.665, 0.274, 18.1], [7.481, 8.446, 23.32], [2.23, 5.859, 22.225], [0.481, 8.447, 23.323], [0.481, 3.195, 23.322], [7.481, 6.973, 21.932], [9.181, 3.198, 20.115], [0.48, 9.697, 21.738], [9.436, 5.971, 15.841], [0.482, 1.724, 21.932], [5.732, 7.301, 23.746], [0.482, 4.447, 21.74], [7.114, 9.628, 16.343], [9.229, 9.74, 23.693], [3.549, 9.82, 14.96], [2.3, 5.678, 20.059], [4.837, 7.652, 19.612], [9.23, 2.048, 23.746], [9.278, 5.73, 20.065], [3.982, 8.446, 23.323], [7.48, 1.723, 21.932], [4.082, 9.41, 19.647], [5.73, 5.859, 22.224], [5.984, 0.781, 16.168], [3.923, 5.648, 17.962], [5.705, 5.085, 20.099], [8.899, 4.496, 17.87], [2.23, 7.299, 23.748], [0.66, 5.724, 18.059], [5.73, 0.61, 22.222], [9.231, 7.299, 23.748], [6.931, 2.723, 18.794], [2.166, 8.44, 19.533], [3.979, 4.445, 21.741], [0.447, 9.604, 19.618], [7.48, 9.696, 21.736], [2.285, 6.853, 18.321], [3.979, 9.696, 21.739], [5.48, 0.382, 20.072], [2.228, 9.741, 23.696], [2.23, 0.61, 22.223], [0.481, 6.974, 21.933], [9.231, 0.611, 22.221], [5.731, 2.05, 23.747], [5.73, 4.491, 23.698], [5.829, 9.253, 18.002], [9.81, 8.153, 19.082], [7.481, 3.195, 23.323], [3.981, 1.723, 21.933], [8.858, 2.282, 16.711], [3.98, 6.972, 21.936], [7.478, 4.446, 21.739], [2.228, 4.49, 23.699], [7.583, 4.566, 19.572], [9.231, 5.86, 22.223], [8.81, 1.815, 18.693], [9.464, 0.44, 20.065], [9.224, 0.074, 15.799], [0.219, 1.507, 16.188], [3.906, 4.372, 19.583], [9.23, 4.489, 23.696], [2.252, 0.494, 20.067], [5.726, 1.11, 18.16], [5.731, 9.741, 23.695], [0.32, 4.275, 19.562], [9.251, 6.626, 17.864], [3.981, 3.195, 23.324], [10.072, 8.926, 15.386], [4.36, 8.746, 11.896], [9.074, 4.096, 15.855], [7.529, 6.572, 14.624], [6.208, 7.821, 15.963], [1.055, 8.215, 16.411], [7.598, 9.032, 19.652], [2.296, 1.587, 16.525], [7.239, 6.392, 18.321], [0.068, 3.168, 15.074], [3.466, 8.113, 17.165], [2.097, 0.109, 13.286], [0.994, 10.34, 15.114], [4.163, 2.593, 18.504], [2.13, 3.211, 19.736], [2.592, 9.744, 16.4], [6.265, 2.262, 14.599], [7.58, 4.09, 14.864], [2.316, 1.686, 18.498], [0.42, 2.515, 18.169]]}, "structure_after_r2SCAN": {"cell_angstrom": [10.5, 10.5, 29.0], "elements": "O O O O O Si O Si O O O O Si O Si O Si O Si O O O O Si O Si Si Si O Si O O O Si O Si Si O Si Si O O Si O O Si O Si O O O O O O O Si Si O O O O Si O O O O O O Si O O Si O O O O Hf O Hf Hf Hf Hf O O O O O O O Hf O O O O O O Hf O Hf Hf O O O O O O Hf O O O O Hf O Hf O O O Hf O Hf O O O O Hf O O O O O Hf Hf Hf O O Hf Hf O O Hf O Hf Hf Hf Nb O Nb Na O O Na O O O O Na O O O Nb Na O Nb O", "tags": "11101000101010011001111111101001000111111101001000110011101000000100001011211122222121222121112122121111212211212121222222112212221211111211211211111111111111111111", "positions_angstrom": [[3.835, 2.106, 9.987], [2.673, 7.762, 9.963], [3.432, 6.203, 11.891], [7.817, 4.798, 8.018], [10.363, 4.004, 12.144], [1.522, 1.25, 6.267], [5.402, 3.393, 7.761], [4.64, 0.647, 6.398], [6.131, 10.392, 12.961], [2.52, 8.545, 5.447], [4.138, 4.79, 9.775], [1.077, 5.396, 6.748], [4.298, 0.659, 9.395], [9.558, 6.74, 7.979], [8.636, 4.002, 6.862], [9.577, 0.916, 9.467], [3.114, 7.754, 11.535], [3.071, 0.876, 6.153], [10.462, 2.067, 8.62], [7.151, 8.167, 11.973], [1.936, 8.397, 12.421], [7.644, 6.797, 9.793], [3.907, 0.989, 12.332], [9.786, 5.376, 11.542], [0.108, 1.295, 11.838], [0.353, 8.174, 12.144], [7.503, 9.513, 12.836], [1.106, 8.886, 6.164], [8.379, 5.852, 12.196], [4.436, 5.568, 5.766], [0.708, 10.421, 5.704], [0.653, 2.905, 9.83], [4.964, 9.688, 5.764], [10.241, 6.297, 6.56], [1.336, 2.779, 5.661], [4.928, 10.249, 11.946], [4.504, 5.136, 11.31], [8.386, 10.47, 11.835], [3.638, 2.416, 11.578], [9.72, 0.218, 10.966], [0.264, 6.654, 11.579], [9.513, 5.01, 9.989], [2.011, 4.146, 6.294], [10.47, 9.267, 10.962], [1.316, 8.785, 7.791], [4.153, 4.334, 8.246], [2.155, 2.837, 11.984], [5.995, 3.208, 6.236], [0.04, 7.7, 5.782], [4.352, 5.691, 7.386], [7.836, 9.136, 14.331], [10.09, 8.391, 13.504], [7.597, 3.036, 6.131], [9.241, 5.176, 5.892], [2.965, 10.241, 9.329], [0.645, 2.779, 11.443], [7.259, 6.702, 11.366], [9.753, 3.099, 7.602], [5.919, 5.841, 11.491], [5.626, 4.54, 5.372], [3.855, 8.33, 7.686], [4.02, 8.399, 6.056], [4.667, 7.1, 5.32], [5.421, 1.825, 5.632], [1.115, 1.322, 7.812], [5.389, 0.065, 10.423], [2.792, 3.655, 7.647], [5.012, 0.698, 7.982], [2.661, 8.774, 8.708], [3.067, 4.83, 5.252], [4.555, 3.673, 12.046], [8.626, 5.834, 8.947], [3.46, 0.241, 17.998], [8.582, 8.385, 16.705], [2.009, 2.18, 23.769], [0.713, 0.177, 17.87], [5.219, 7.342, 17.733], [7.453, 0.392, 18.111], [7.259, 8.577, 23.342], [2.007, 5.991, 22.247], [0.258, 8.578, 23.345], [0.259, 3.327, 23.344], [7.259, 7.104, 21.954], [8.96, 3.322, 20.118], [0.258, 9.829, 21.76], [9.324, 6.089, 15.875], [0.259, 1.856, 21.954], [5.51, 7.432, 23.768], [0.259, 4.579, 21.762], [6.89, 9.722, 16.39], [9.006, 9.871, 23.716], [3.38, 9.944, 15.019], [2.088, 5.812, 20.085], [4.595, 7.748, 19.629], [9.008, 2.18, 23.768], [9.062, 5.848, 20.063], [3.759, 8.577, 23.345], [7.258, 1.855, 21.954], [3.873, 9.518, 19.693], [5.508, 5.991, 22.246], [5.777, 0.866, 16.184], [3.685, 5.753, 17.975], [5.485, 5.2, 20.098], [8.66, 4.603, 17.857], [2.008, 7.431, 23.77], [0.455, 5.803, 18.096], [5.508, 0.742, 22.244], [9.008, 7.43, 23.77], [6.716, 2.845, 18.794], [1.959, 8.58, 19.545], [3.756, 4.577, 21.763], [0.239, 9.744, 19.646], [7.258, 9.828, 21.758], [2.06, 6.973, 18.362], [3.756, 9.827, 21.761], [5.268, 0.508, 20.082], [2.006, 9.872, 23.718], [2.008, 0.742, 22.245], [0.259, 7.105, 21.955], [9.008, 0.742, 22.243], [5.508, 2.181, 23.769], [5.508, 4.623, 23.72], [5.632, 9.342, 18.03], [9.644, 8.272, 19.08], [7.258, 3.327, 23.345], [3.759, 1.855, 21.955], [8.672, 2.39, 16.69], [3.758, 7.104, 21.958], [7.256, 4.578, 21.761], [2.005, 4.622, 23.721], [7.355, 4.685, 19.592], [9.009, 5.991, 22.246], [8.597, 1.94, 18.698], [9.255, 0.57, 20.067], [9.03, 0.148, 15.824], [0.032, 1.604, 16.192], [3.689, 4.5, 19.608], [9.008, 4.62, 23.718], [2.017, 0.636, 20.082], [5.515, 1.236, 18.196], [5.509, 9.873, 23.718], [0.11, 4.38, 19.616], [9.058, 6.735, 17.91], [3.758, 3.326, 23.346], [9.876, 9.005, 15.428], [4.326, 8.758, 11.89], [8.936, 4.224, 15.879], [7.348, 6.68, 14.754], [5.97, 7.927, 15.977], [0.837, 8.315, 16.456], [7.401, 9.145, 19.687], [2.102, 1.713, 16.544], [7.034, 6.514, 18.343], [-0.09, 3.267, 15.076], [3.254, 8.22, 17.183], [2.041, 0.19, 13.386], [0.81, 10.431, 15.135], [3.943, 2.722, 18.517], [1.92, 3.338, 19.76], [2.396, 9.856, 16.446], [6.252, 2.43, 14.772], [7.457, 4.276, 14.855], [2.107, 1.816, 18.518], [0.212, 2.613, 18.192]]}, "run_times": ["melt and quench of 2 cells with the learned potential PET-MAD, 64 runs (164 atoms): 2,143 to 8,063 s each on 4 vCPUs (AMD EPYC, Intel Xeon).", "r²SCAN relaxation, 127 runs (164 atoms): 98 to 1,112 s each on 16 vCPUs (AMD EPYC, Intel Xeon).", "HSE06 single point, 3 runs (164 atoms): 463 to 929 s each on 16 vCPUs (AMD EPYC, Intel Xeon)."]}